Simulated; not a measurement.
{"material": "Zn(0001) on MoN(0001) (δ-MoN structure)", "family": "metal films on conducting carbides and nitrides", "design": {"metal": "Zn(0001)", "substrate": "MoN(0001)"}, "interface": "Zn(0001) on MoN(0001) (δ-MoN structure)", "metal_structure": "hcp", "model": "A clean film on a clean face, at 0 K. It is strained to a common cell with at least six of its atoms to a layer, and never to a smaller one or a multiple of that, even where the two lattices match, so it usually meets the face at many different sites. The work of adhesion is the work to part them, or twice the metal's surface energy if that is less. The contact angle follows from it by the Young–Dupré equation.", "method": "r²SCAN+rVV10 with PAW at 450 eV, in the DFT code. The learned potential PET-MAD searched for the face's reconstruction and the film's placing, and DFT relaxed the lowest that it found, with the ceramic's lower half held and the film's outer layers rigid. There is no dipole correction. The metal's surface energy is for the film's own strain, by r²SCAN+rVV10, with its own PAW datasets and a smooth cutoff centred on 360 eV. The crystal was strained in the plane as the film is, and its planes' spacing was relaxed. A slab of eight such planes, with one cell in the plane and so no room to reconstruct, was relaxed, and counted from that crystal. With no strain that method gives 0.58 J/m², against 0.58 at 450 eV in the DFT code. Each material's crystal, the ceramic's surface energy and an insulator's band edges were calculated once beforehand, and aren't among this design's timed runs. The crystals and edges are from the DFT code, and a surface energy whose method isn't given above is from the DFT code.", "check_against_measurements": {"summary": "The work of adhesion was compared with published wetting, mostly read at second hand (Samsonov 1980, Xiao 1996, Nicholas 1998, Frage 2002, and others). Nearly all is of liquid drops, whose works were divided by 0.78, the median ratio of the liquids' measured tensions to the calculated surface energies. Only six pairs on these crystals were scored, too few for a verdict. Changes between Ag, Cu, Co and Ni on TiN were 0.89 J/m² off, against 1.68 for predicting none. The one change of substrate was 2.7 J/m² off, against a single doubtful angle for Co on ZrN, so the least change is supported only for a change of metal. On TiN and TiC, Ag, Cu, Co and Sn came out 0.5 to 1.2 J/m² too high. Pairs that reacted in the laboratory or were disputed were left out, though some are allowed here, such as Co on TiC. The angle was not scored, and the height is unchecked. Those six are all on the rock salt structure. Two that were found later, Cu on Mo₂C and Ag on Ti₂SnC, were missed by 0.1 and 0.2 J/m². The second was calculated to wet fully, so its value is just twice silver's surface energy. The other structures are unchecked, as are films of Sb, Bi and compounds.", "properties": {"work of adhesion": {"bar": "missed, with an error in a change of 1.30 J/m² where at most 0.45 was allowed, on 4 independent changes where 8 were needed", "least_change_taken_as_resolved": "1.5 J/m²"}}}, "caution": "Some of these results are doubtful; see the notes after them.", "work_of_adhesion_J_per_m2": 1.6, "work_to_part_J_per_m2": 2.07, "work_to_part_before_sides_relax_J_per_m2": 2.6, "work_to_part_by_PET_MAD_J_per_m2": 1.68, "given_back_as_sides_relax_J_per_m2": {"film": 0.26, "ceramic": 0.26}, "contact_angle_degrees": 0, "metal_surface_energy_J_per_m2": 0.8, "ceramic_surface_energy_mean_of_both_faces_J_per_m2": 2.77, "first_layer_above_highest_ceramic_atom_angstrom": 1.35, "first_layer_to_nearest_ceramic_atom": {"Zn–N": {"least_angstrom": 1.91, "mean_angstrom": 2.28, "film_atoms": 13, "film_atoms_near_the_least": 8, "near_means_within_angstrom": 0.35}, "Zn–Mo": {"least_angstrom": 2.7, "mean_angstrom": 2.9, "film_atoms": 13, "film_atoms_near_the_least": 11, "near_means_within_angstrom": 0.35}}, "in_the_top_angstrom_of_a_cell_of_the_bare_face": "2 N", "area_angstrom2": 85.1, "film_principal_strains": [0.0504, 0.0504], "angle_as_laid_between_film_shortest_in_plane_bond_and_face_shortest_repeat_degrees": 16.1, "k_mesh": [3, 3, 1], "crystals": ["MoN is indexed in P63mc, with a = 5.723 Å, c = 5.630 Å, as DFT relaxed it. It started from the Crystallography Open Database's entry 1532798, which PET-MAD relaxed first."], "structure_relaxed_by_PET_MAD": {"cell_angstrom": [[-8.585, 4.957, 0.0], [-0.0, -9.913, 0.0], [0.0, 0.0, 30.034]], "elements": ["N", "N", "N", "N", "N", "N", "N", "N", "N", "Mo", "Mo", "Mo", "Mo", "Mo", "Mo", "Mo", "Mo", "Mo", "Mo", "Mo", "Mo", "N", "N", "N", "N", "N", "N", "N", "N", "N", "N", "N", "N", "Mo", "Mo", "Mo", "Mo", "Mo", "Mo", "Mo", "Mo", "Mo", "Mo", "Mo", "Mo", "N", "N", "N", "N", "N", "N", "N", "N", "N", "N", "N", "N", "Mo", "Mo", "Mo", "Mo", "Mo", "Mo", "Mo", "Mo", "Mo", "Mo", "Mo", "Mo", "N", "N", "N", "N", "N", "N", "N", "N", "N", "N", "N", "N", "Mo", "Mo", "Mo", "Mo", "Mo", "Mo", "Mo", "Mo", "Mo", "Mo", "Mo", "Mo", "N", "N", "N", "Zn", "Zn", "Zn", "Zn", "Zn", "Zn", "Zn", "Zn", "Zn", "Zn", "Zn", "Zn", "Zn", "Zn", "Zn", "Zn", "Zn", "Zn", "Zn", "Zn", "Zn", "Zn", "Zn", "Zn", "Zn", "Zn", "Zn", "Zn", "Zn", "Zn", "Zn", "Zn", "Zn", "Zn", "Zn", "Zn", "Zn", "Zn", "Zn", "Zn", "Zn", "Zn", "Zn", "Zn", "Zn", "Zn", "Zn", "Zn", "Zn", "Zn", "Zn", "Zn"], "positions_angstrom": [[-5.732, -1.66, 5.509], [-0.009, -1.66, 5.509], [-2.871, -6.616, 5.509], [-1.429, -4.122, 5.507], [-4.291, 0.835, 5.507], [-7.153, -4.122, 5.507], [-1.439, -9.08, 5.5], [-4.301, -4.124, 5.5], [-7.163, 0.833, 5.5], [-2.863, -4.957, 6.669], [-5.725, -0.0, 6.669], [-0.001, -0.0, 6.669], [-7.198, 2.454, 6.607], [-1.475, -7.459, 6.607], [-4.337, -2.502, 6.607], [-1.388, -2.505, 6.612], [-4.25, 2.451, 6.612], [-7.111, -2.505, 6.612], [-0.003, -4.912, 6.61], [-2.865, 0.045, 6.61], [-5.726, -4.912, 6.61], [-2.858, -1.658, 7.914], [-5.72, 3.298, 7.914], [-8.582, -1.658, 7.914], [-1.422, -4.136, 8.093], [-4.283, 0.82, 8.093], [-7.145, -4.136, 8.093], [-7.176, 0.84, 8.061], [-1.452, -9.073, 8.061], [-4.314, -4.116, 8.061], [-8.584, 3.303, 8.106], [-2.861, -6.61, 8.106], [-5.722, -1.653, 8.106], [-2.931, -4.899, 9.484], [-5.793, 0.058, 9.484], [-0.07, -9.855, 9.484], [-1.541, -2.44, 9.449], [-4.403, 2.517, 9.449], [-7.264, -2.44, 9.449], [-2.814, -0.127, 9.457], [-5.675, -5.083, 9.457], [-8.537, -0.127, 9.457], [-4.172, -2.451, 9.453], [-7.034, 2.506, 9.453], [-1.311, -7.408, 9.453], [-0.0, -3.304, 10.747], [-2.862, 1.652, 10.747], [-5.723, -3.304, 10.747], [-4.293, -0.826, 10.925], [-7.155, 4.131, 10.925], [-1.432, -5.782, 10.925], [-2.862, -3.305, 10.925], [-5.723, 1.651, 10.925], [-0.0, -8.262, 10.925], [-1.43, -0.826, 10.925], [-4.292, -5.782, 10.925], [-7.154, -0.826, 10.925], [-2.825, -5.032, 12.296], [-5.689, -0.086, 12.344], [-8.546, -5.034, 12.327], [-7.257, 2.456, 12.287], [-1.534, -7.442, 12.308], [-4.406, -2.493, 12.27], [-1.328, -2.498, 12.286], [-4.192, 2.466, 12.318], [-7.069, -2.497, 12.289], [-0.038, -4.836, 12.273], [-2.902, 0.132, 12.271], [-5.781, -4.834, 12.262], [-2.861, -1.641, 13.63], [-5.724, -6.606, 13.681], [-0.027, -6.593, 13.684], [-1.442, -4.133, 13.722], [-4.303, 0.844, 13.76], [-7.179, -4.123, 13.734], [-7.141, 0.822, 13.703], [-1.405, -9.069, 13.716], [-4.29, -4.131, 13.646], [-0.044, -1.668, 16.258], [-2.913, -6.584, 16.244], [-5.696, -1.644, 16.156], [-2.887, -4.964, 15.005], [-5.719, 0.063, 15.115], [0.0, -9.876, 15.117], [-1.433, -2.453, 14.996], [-4.33, -7.42, 15.094], [-7.137, -2.433, 15.004], [-2.844, -0.02, 15.061], [-5.721, -4.945, 15.049], [-8.606, 0.008, 15.112], [-4.279, -2.47, 14.991], [-7.173, 2.499, 15.033], [-1.415, -7.426, 15.104], [-7.22, 0.858, 16.324], [-1.495, -9.108, 16.346], [-4.3, -4.118, 16.212], [-8.187, -11.492, 17.385], [-8.937, -8.289, 17.51], [-10.356, -10.301, 17.486], [-7.076, -3.888, 17.317], [-9.117, -5.476, 17.889], [-11.427, -6.86, 17.309], [-13.047, 0.67, 18.107], [-10.169, -3.1, 18.049], [-12.488, -4.528, 17.484], [-14.122, -6.674, 18.094], [-12.55, -2.045, 18.014], [-6.29, -8.836, 18.039], [-6.254, -6.276, 17.384], [-7.873, -9.405, 19.978], [-8.415, -6.824, 19.956], [-10.457, -8.584, 19.631], [-7.251, -12.05, 19.902], [-9.037, -4.115, 20.065], [-11.043, -5.944, 19.742], [-12.986, -7.758, 20.075], [-9.749, -1.341, 19.894], [-11.719, -3.364, 20.027], [-13.722, -5.096, 19.998], [-12.294, -0.578, 20.076], [-14.379, -2.344, 19.98], [-6.514, -4.75, 19.792], [-8.216, -10.889, 22.163], [-8.877, -8.22, 22.163], [-10.858, -10.126, 22.163], [-7.556, -3.644, 22.163], [-9.537, -5.551, 22.163], [-11.518, -7.457, 22.163], [-13.499, 0.55, 22.163], [-10.197, -2.882, 22.163], [-12.179, -4.788, 22.163], [-14.16, -6.695, 22.163], [-12.839, -2.119, 22.163], [-6.235, -8.982, 22.163], [-6.896, -6.313, 22.163], [-7.776, -9.364, 24.534], [-8.436, -6.695, 24.534], [-10.418, -8.601, 24.534], [-7.116, -12.033, 24.534], [-9.097, -4.026, 24.534], [-11.078, -5.932, 24.534], [-13.059, -7.838, 24.534], [-9.757, -1.357, 24.534], [-11.738, -3.263, 24.534], [-13.72, -5.17, 24.534], [-12.399, -0.594, 24.534], [-14.38, -2.501, 24.534], [-6.455, -4.788, 24.534]]}, "structure_relaxed_by_DFT": {"cell_angstrom": [[-8.585, 4.957, 0.0], [-0.0, -9.913, 0.0], [0.0, 0.0, 30.034]], "elements": ["N", "N", "N", "N", "N", "N", "N", "N", "N", "Mo", "Mo", "Mo", "Mo", "Mo", "Mo", "Mo", "Mo", "Mo", "Mo", "Mo", "Mo", "N", "N", "N", "N", "N", "N", "N", "N", "N", "N", "N", "N", "Mo", "Mo", "Mo", "Mo", "Mo", "Mo", "Mo", "Mo", "Mo", "Mo", "Mo", "Mo", "N", "N", "N", "N", "N", "N", "N", "N", "N", "N", "N", "N", "Mo", "Mo", "Mo", "Mo", "Mo", "Mo", "Mo", "Mo", "Mo", "Mo", "Mo", "Mo", "N", "N", "N", "N", "N", "N", "N", "N", "N", "N", "N", "N", "Mo", "Mo", "Mo", "Mo", "Mo", "Mo", "Mo", "Mo", "Mo", "Mo", "Mo", "Mo", "N", "N", "N", "Zn", "Zn", "Zn", "Zn", "Zn", "Zn", "Zn", "Zn", "Zn", "Zn", "Zn", "Zn", "Zn", "Zn", "Zn", "Zn", "Zn", "Zn", "Zn", "Zn", "Zn", "Zn", "Zn", "Zn", "Zn", "Zn", "Zn", "Zn", "Zn", "Zn", "Zn", "Zn", "Zn", "Zn", "Zn", "Zn", "Zn", "Zn", "Zn", "Zn", "Zn", "Zn", "Zn", "Zn", "Zn", "Zn", "Zn", "Zn", "Zn", "Zn", "Zn", "Zn"], "positions_angstrom": [[-5.732, -1.66, 5.509], [-0.009, -1.66, 5.509], [-2.871, -6.616, 5.509], [-1.429, -4.122, 5.507], [-4.291, 0.835, 5.507], [-7.153, -4.122, 5.507], [-1.439, -9.08, 5.5], [-4.301, -4.124, 5.5], [-7.163, 0.833, 5.5], [-2.863, -4.957, 6.669], [-5.725, -0.0, 6.669], [-0.001, -0.0, 6.669], [-7.198, 2.454, 6.607], [-1.475, -7.459, 6.607], [-4.337, -2.502, 6.607], [-1.388, -2.505, 6.612], [-4.25, 2.451, 6.612], [-7.111, -2.505, 6.612], [-0.003, -4.912, 6.61], [-2.865, 0.045, 6.61], [-5.726, -4.912, 6.61], [-2.858, -1.658, 7.914], [-5.72, 3.298, 7.914], [-8.582, -1.658, 7.914], [-1.422, -4.136, 8.093], [-4.283, 0.82, 8.093], [-7.145, -4.136, 8.093], [-7.176, 0.84, 8.061], [-1.452, -9.073, 8.061], [-4.314, -4.116, 8.061], [-8.584, 3.303, 8.106], [-2.861, -6.61, 8.106], [-5.722, -1.653, 8.106], [-2.931, -4.899, 9.484], [-5.793, 0.058, 9.484], [-0.07, -9.855, 9.484], [-1.541, -2.44, 9.449], [-4.403, 2.517, 9.449], [-7.264, -2.44, 9.449], [-2.814, -0.127, 9.457], [-5.675, -5.083, 9.457], [-8.537, -0.127, 9.457], [-4.172, -2.451, 9.453], [-7.034, 2.506, 9.453], [-1.311, -7.408, 9.453], [0.0, -3.304, 10.747], [-2.862, 1.652, 10.747], [-5.723, -3.304, 10.747], [-4.293, -0.826, 10.925], [-7.155, 4.131, 10.925], [-1.432, -5.782, 10.925], [-2.862, -3.305, 10.925], [-5.723, 1.651, 10.925], [0.0, -8.262, 10.925], [-1.43, -0.826, 10.925], [-4.292, -5.782, 10.925], [-7.154, -0.826, 10.925], [-2.849, -4.984, 12.252], [-5.71, -0.033, 12.289], [-8.566, -4.987, 12.29], [-7.226, 2.417, 12.257], [-1.496, -7.488, 12.288], [-4.368, -2.539, 12.244], [-1.377, -2.526, 12.27], [-4.242, 2.434, 12.28], [-7.113, -2.528, 12.272], [0.0, -4.834, 12.288], [-2.861, 0.126, 12.28], [-5.733, -4.832, 12.282], [-2.851, -1.645, 13.659], [-5.737, -6.578, 13.698], [-0.011, -6.586, 13.718], [-1.438, -4.127, 13.749], [-4.297, 0.858, 13.772], [-7.178, -4.107, 13.784], [-7.139, 0.844, 13.721], [-1.405, -9.045, 13.748], [-4.292, -4.127, 13.676], [-0.03, -1.66, 16.251], [-2.912, -6.573, 16.223], [-5.658, -1.605, 16.118], [-2.885, -4.961, 14.996], [-5.714, 0.096, 15.09], [-0.006, -9.856, 15.109], [-1.436, -2.455, 15.032], [-4.318, -7.393, 15.06], [-7.131, -2.413, 15.036], [-2.843, -0.02, 15.048], [-5.72, -4.922, 15.088], [-8.57, 0.035, 15.094], [-4.278, -2.472, 14.987], [-7.187, 2.526, 15.007], [-1.414, -7.42, 15.117], [-7.183, 0.894, 16.316], [-1.542, -9.098, 16.353], [-4.245, -4.093, 16.208], [-8.228, -11.336, 17.42], [-8.872, -8.323, 17.56], [-10.499, -10.19, 17.57], [-7.26, -3.794, 17.434], [-9.267, -5.505, 17.827], [-11.437, -7.161, 17.411], [-13.305, 0.584, 18.038], [-10.118, -2.981, 17.986], [-12.261, -4.678, 17.594], [-14.114, -6.682, 18.031], [-12.654, -2.112, 17.888], [-6.041, -8.822, 17.889], [-6.422, -6.237, 17.433], [-7.71, -9.416, 19.834], [-8.282, -6.807, 19.828], [-10.336, -8.554, 19.75], [-7.148, -12.074, 19.856], [-8.943, -4.093, 19.936], [-10.966, -5.933, 19.788], [-12.892, -7.786, 19.94], [-9.637, -1.309, 19.87], [-11.649, -3.329, 19.932], [-13.639, -5.136, 19.934], [-12.194, -0.595, 19.912], [-14.302, -2.417, 19.922], [-6.43, -4.799, 19.876], [-8.116, -10.896, 22.042], [-8.776, -8.227, 22.042], [-10.757, -10.133, 22.042], [-7.456, -3.652, 22.042], [-9.437, -5.558, 22.042], [-11.418, -7.464, 22.042], [-13.399, 0.542, 22.042], [-10.097, -2.889, 22.042], [-12.078, -4.795, 22.042], [-14.059, -6.702, 22.042], [-12.739, -2.126, 22.042], [-6.135, -8.99, 22.042], [-6.795, -6.32, 22.042], [-7.676, -9.371, 24.412], [-8.336, -6.702, 24.412], [-10.317, -8.608, 24.412], [-7.015, -12.04, 24.412], [-8.996, -4.033, 24.412], [-10.978, -5.939, 24.412], [-12.959, -7.846, 24.412], [-9.657, -1.364, 24.412], [-11.638, -3.27, 24.412], [-13.619, -5.177, 24.412], [-12.298, -0.601, 24.412], [-14.28, -2.508, 24.412], [-6.355, -4.796, 24.412]]}, "work_of_adhesion_is_capped": "The calculated work to part is larger than the metal's own work of cohesion, so the work of adhesion is the latter. The work to part is the interface's, and a margin of under about 0.1 J/m² doesn't settle which would break first.", "notes_on_the_results": {"warnings": ["To fit the cell, the film's area is enlarged by over 5%. The metal's surface energy is that strained film's. The comparison with measurements used unstrained ones, so it doesn't test this one.", "The work to part, the contact angle and any cap on the work of adhesion are the strained film's too. A thick film or a drop would shed the strain, and its values would need a less strained cell."]}, "run_times": ["search of a film's placings with PET-MAD (148 atoms): 150 s on 16 vCPUs (AMD EPYC).", "r²SCAN+rVV10 relaxation of a slab, 5 runs (52 to 148 atoms): 47 to 950 s each on 16 vCPUs (AMD EPYC, Intel Xeon).", "r²SCAN+rVV10 relaxation of a metal's crystal and slab, 2 runs (2 atoms): 37 to 85 s each on 16 vCPUs (Intel Xeon)."]}